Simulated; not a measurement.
{"formula": "Ti3W(PO4)6", "space_group": "R3", "property": "point defect", "of": {"defect": "Al on Ti's site", "site": ["Ti", "3a", 0, 0, 0]}, "method": {"name": "r²SCAN supercell at one k-point, searched from several starting structures in PBEsol, relaxed in VASP, given its energies by single points in our DFT code, corrected for its size, and set against HSE06's band edges", "program": "VASP 6.6.1 for the supercells' structures, with our DFT code for their energies, our DFT code for the band edges and the permittivity, and pydefect 0.10.1 for the correction", "known_error": "Twenty-four acceptors' levels were 0.26 eV from measured ones on average, and mostly too deep, and localised holes were up to 0.8 eV too deep; formation energies were 0.5 eV off for Schottky and Frenkel pairs, nearly all in halides, and a like calculation of neutral oxygen vacancies was 0.8 eV off. All those tests but the oxygen vacancies' had VASP's energies for the supercells, and not our DFT code's. The cells weren't relaxed again in our DFT code, which would usually change the energies only slightly. A capture's relaxation and emission peak are more sensitive to that."}, "notes": ["Only the nearest neighbours are listed, so longer bonds may be left out. In such a compound of Ti and W, HSE06's gap may be too wide as well as too narrow, and the levels' depths err with it. The edges' error also passes into the formation energies of charged states, and of those with a shallow or localised carrier.", "The remaining notes are on the crystal's structure and ground state.", "The gap in r²SCAN is typically 20 to 30% too narrow, by our tests."], "caution": "Some of these results are doubtful; see the notes after them.", "structure": {"cell": {"a": 8.517, "c": 21.923}, "sites": [["Ti", "3a", 0, 0, 0], ["Ti", "3a", 0, 0, 0.2187], ["Ti", "3a", 0, 0, 0.5019], ["W", "3a", 0, 0, 0.7184], ["P", "9b", 0.0005, 0.7229, 0.1106], ["P", "9b", 0.0009, 0.2849, 0.6078], ["O", "9b", 0.0159, 0.8235, 0.0522], ["O", "9b", 0.0147, 0.8263, 0.7671], ["O", "9b", 0.0477, 0.2029, 0.5546], ["O", "9b", 0.0569, 0.2095, 0.267], ["O", "9b", 0.1528, 0.4776, 0.6178], ["O", "9b", 0.1607, 0.478, 0.3336], ["O", "9b", 0.1711, 0.7119, 0.1207], ["O", "9b", 0.1809, 0.7215, 0.8319]], "relaxed_in": "r²SCAN", "starting_structure": "a calculated one from the Materials Project"}, "values": {"host_band_gap_eV": 3.93, "stable_charges": [0, -1], "further_charges_may_be_stable": true, "transition_levels": [{"charges": "0/-1", "above_valence_band_eV": 1.26, "below_conduction_band_eV": 2.67, "kind": "hole localised at the defect"}], "formation_energy_with_fermi_level_at_valence_band_top_eV": {"0": 1.53, "-1": 2.79}, "formation_energy_with_fermi_level_in_mid_gap_eV": 0.83, "growth_for_these_energies": {"favours_the_defect": "most", "chemical_potentials_from_elements_at_0_K_eV": {"Al": -7.42, "Ti": -8.53}, "in_equilibrium_with": ["O₂ gas at 1000 K and 1 bar", "solid WO₃ from the Materials Project", "solid TiP₂O₇ (structure by analogy)", "solid AlPO₄ from the Materials Project", "solid W₂O₃(PO₄)₂ from the Materials Project"]}, "unpaired_electrons": {"0": 1, "-1": 0}, "capture_of_a_carrier": {"charge_before": 0, "captures": "electron", "zero_phonon_line_eV": 2.67, "relaxation_energy_eV": 1.16, "mean_phonon_energy_meV": 91, "huang_rhys_factor": 12.8, "classical_barrier_to_nonradiative_capture_eV": 0.5, "emission_peak_if_radiative_eV": 1.52, "emission_width_at_300_K_eV": 0.79}}, "ground_state": {"method": "r²SCAN", "program": "our DFT code", "energy_above_hull_meV_per_atom": 2, "magnetic_order": "none"}, "notes_on_the_results": {"notes": ["Charges from +1 to −1 were calculated, in a supercell of 102 atoms whose images lie 8.8 Å apart. There, at one mean-value k-point, away from Γ, VASP relaxed eleven defect structures with PBEsol, and then, with r²SCAN, the best at each charge that the defect held. A relaxation stops, often at its first step in the second functional, once it is predicted to gain under 4 meV more in the first or 8 meV in the second, and that gain is counted. One that runs out of steps may have up to 50 meV left. The size correction (after Kumagai and Oba) uses a static permittivity of 12.8 to 13.5 by axis. Of three sites it is on the one that is lowest at a charge of −1, by 0.01 and 0.04 eV in PBEsol. Its other charges were started only there, and on another site its levels may differ.", "Aligned by the mean electrostatic potential, HSE06's valence-band top lies 0.79 eV below r²SCAN's, and its conduction-band bottom 0.35 eV above r²SCAN's, whose gap is 2.79 eV with the supercell's settings. These values leave out spin–orbit coupling, which narrows the ground state's gap by 0.09 eV. Unless it is said below, a deep level stays put while those edges move, so its depth changes by that edge's shift.", "The formation energies and levels are from single points in our DFT code with r²SCAN, at the same k-point, on the structures that VASP relaxed: the perfect cell's and the defect's at charges of +1, 0 and −1, and also as the trapped hole distorts it. The elements' energies are our DFT code's too, as the chemical potentials are. The structures, the spins, the orbitals that decide which states count and the relaxation that follows a capture are VASP's. So are r²SCAN's own gap and band edges above, and the energy by which the perfect crystal traps a carrier, which therefore compares only roughly with the energies here.", "At the level (0/−1) the hole is localised on a single O (one with 1 Al and 1 P neighbours). Its energy is taken from the orbital that it empties, in the distorted cell with that orbital filled, since r²SCAN would spread it out, and moves with the valence-band top from r²SCAN to HSE06. It isn't known whether the defect can turn positive, since no starting structure put a second hole into the first one's distortion.", "At a charge of −1, it has 6 O at 1.87 to 1.89 Å, where Ti had 6 O at 1.90 to 1.95 Å. At a charge of 0 the defect has the localised hole. 65% of its orbital is on one O, with 22% in all on two more O nearby. The first O's bond to P, of 1.48 Å, lengthens by 0.08 Å, and its bond to Al, of 1.87 Å, lengthens by 0.13 Å.", "These energies put the crystal 2 meV per atom above its competing phases of other formulas, which is within the functional's error, so it is taken as level with them, which narrows the chemical potentials' range or fixes them.", "At a charge of 0 the defect can capture an electron from the conduction-band bottom, which frees 2.67 eV. The atoms then move, by 1.8 amu^½ Å in mass-weighted distance, and give 1.16 eV to phonons, so the emission peaks at 1.52 eV. Of that relaxation, 0.33 eV is the correction for the cell's size, mostly for the ions' polarisation beyond it. The motion and its forces are only those within the cell. By the forces that set off that motion, the phonons' mean energy is 91 meV, and so the Huang–Rhys factor is 13. That makes the band 0.76 eV wide at half its height in the cold, and 0.79 eV at 300 K. The two states' parabolas cross 0.50 eV up, which is the classical barrier to capture without light. Any error in HSE06's gap passes into these energies. Stiff modes rule the phonons' mean energy, so the Huang–Rhys factor is a lower bound. The electron is taken from its band's edge, though by this method it first traps itself in this crystal, by 0.80 eV, which would lower the zero-phonon line by as much. In our tests in GaN, this method's emission peaks were 0.15 to 0.9 eV too low.", "By this method a hole also traps itself in the perfect crystal, by 0.74 eV, so no more than the rest of its depth binds it to the defect.", "O₂ is taken as no richer than at 1000 K and 1 bar, and all else is at 0 K. With the Fermi level less than 1.14 eV below the conduction-band bottom its energy is below zero, so it would form until it had pushed the Fermi level back."]}, "run_times": {"this_property": ["Our DFT code, r²SCAN single point (34 atoms, 3×3×3 k-mesh): 19 s on 4 vCPUs (AMD EPYC).", "Our DFT code, HSE06 single point with band energies (34 atoms, 3×3×3 k-mesh, bands at 3 k-points): 3.2 min on 16 vCPUs (AMD EPYC).", "Our DFT code, r²SCAN single point with band energies (34 atoms, 50 k-points, bands at 4 k-points): 11 s on 16 vCPUs (AMD EPYC).", "Our DFT code, r²SCAN DFPT Γ-point phonons, permittivity and Born charges with their ground state (34 atoms, 50 k-points, further k-points of its own for the field's response): 2.6 min on 16 vCPUs (AMD EPYC).", "pydefect, finite-size charge corrections, 20 runs: 2 to 4 s each on 4 vCPUs, summing to 47 s.", "Our DFT code, r²SCAN single point, 5 runs (102 atoms, 1 k-point): from 72 s to 4.3 min (spin-polarised, charged cell) on 4 vCPUs (Intel Xeon), summing to 10 min.", "Our DFT code, r²SCAN single point with band energies (34 atoms, 50 k-points, bands at 13 k-points): 85 s on 4 vCPUs (Intel Xeon).", "Its runs, timed or not, include those on the perfect crystal, and any on an element, but not those behind its hull of competing phases."]}}